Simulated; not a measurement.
{"formula": "EuV2O6(IO3)", "space_group": "Pbcm", "property": "relaxed structure and formation energy", "method": {"name": "r²SCAN", "program": "dft", "known_error": "On oxides and halides in our tests, it missed measured formation enthalpies by 0.07 eV per atom and volumes by 1% on average. Its competing phases and elements may have used any of our builds. Put on one zero, their energies agreed within 0.13 meV per atom in nine of ten, but about one magnetic run in fifty ended in another state."}, "notes": ["A learned potential took the relaxation's first steps, and DFT finished it. No distortion of lower symmetry was looked for, except any that an order of spins or orbitals brings, so the crystal may be unstable against one.", "The values with spin–orbit coupling rest on a further run, with no atom moved and the spins started along c. All the others leave it out.", "The hull is built from a list of measured and predicted phases of these elements, in the same method. Most of those were relaxed by a learned potential and then loosely by DFT, which in a few left the potential's cell as it was.", "In our tests the cohesive energies of 22 transition metals missed by 0.4 eV per atom on average, and a compound carries its elements' errors in proportion.", "A label such as V1 counts that element's sites, in the structure's order.", "Our list of phases has no other structure of this formula, so none was compared.", "r²SCAN puts Eu's filled 4f levels too high, which narrows the gap of a compound of divalent Eu or closes it, and its volume can be 5% too small. It also binds trivalent Eu too weakly, by about 0.6 eV for each Eu atom beyond its usual error, in our test against measurement.", "Beside the open 4f shell of trivalent Ce, Eu or Yb, the gap in r²SCAN usually opens at the 4f levels, and was 4 to 8 times too narrow in our tests on five oxides.", "r²SCAN can choose the wrong magnetic order, or give one to a crystal that really has none."], "caution": "Some of these results are doubtful; see the notes after them.", "values": {"formation_energy_eV_per_atom": -2.104, "energy_above_hull_meV_per_atom": 8, "cohesive_energy_eV_per_atom": 5.05, "band_gap_eV": 0.36, "gap_is_direct": false, "least_direct_gap_eV": 0.39, "density_g_per_cm3": 4.86, "volume_Å3_per_atom": 13.81, "magnetic_order": "ferromagnetic", "kind_of_order_is_decided_in_this_method": false, "net_moment_μB_per_formula_unit": 6.0, "formation_energy_with_spin_orbit_eV_per_atom": -2.105, "band_gap_with_spin_orbit_eV": 0.39, "dimensions_of_bonding": 3, "is_polar": false, "nearest_neighbours_Å": {"V–O": 1.64, "I–O": 1.79, "Eu–O": 2.35}, "neighbours": {"Eu": "9 O at 2.35 to 2.65 Å", "V1 and V2": "5 O (2 at 1.64 to 1.66 and 3 at 1.91 to 2.03 Å, the nearest two 109 to 111° apart)", "I": "3 O (1 at 1.79 and 2 at 1.83 Å) [IO₃ trigonal pyramid]", "O1": "3 V (2 at 1.91 and 1 at 1.94 Å)", "O2, O3 and O7": "1 V at 1.64 to 1.66 Å and 1 Eu at 2.36 to 2.50 Å", "O4": "1 I at 1.79 Å and 1 Eu at 2.35 Å", "O5": "3 V (2 at 1.91 and 1 at 2.03 Å)", "O6": "1 I at 1.83 Å and 2 Eu at 2.45 and 2.65 Å"}, "shortest_distances_of_other_pairs_Å": {"V–V": 3.1, "Eu–V": 3.94}, "lowest_mixture_of_other_formulas": [{"formula": "V2O5", "space_group": "P4/n", "share_of_atoms": 0.359, "formation_energy_eV_per_atom": -2.478, "structure_is_from": "our own calculations"}, {"formula": "Eu(IO3)3", "space_group": "P2_1/c", "share_of_atoms": 0.333, "formation_energy_eV_per_atom": -0.918, "structure_is_from": "the Materials Project"}, {"formula": "EuVO4", "space_group": "I4_1/amd", "share_of_atoms": 0.308, "formation_energy_eV_per_atom": -2.981, "structure_is_from": "the Materials Project"}], "energy_above_that_mixture_meV_per_atom": 8}, "measured": ["Measured at 100 K: a = 6.928 Å, b = 14.262 Å and c = 7.172 Å (Eaton et al., Chemical Communications, 2014; COD 7112155). The relaxed volume is 1.3% larger. In the measured cell, the relaxed fractional coordinates put every atom within 0.07 Å of its measured place.", "Measured: volume 13.63 Å³/atom (100 K, diffraction)."], "structure": {"cell": {"a": 6.971, "b": 14.329, "c": 7.187}, "sites": [["Eu", "4d", 0.1499, 0.0463, 0.25], ["V", "4c", 0.4642, 0.25, 0], ["V", "4d", 0.1765, 0.7708, 0.25], ["I", "4d", 0.2962, 0.4446, 0.25], ["O", "4c", 0.7422, 0.25, 0], ["O", "4d", 0.0066, 0.6921, 0.25], ["O", "4d", 0.0779, 0.8754, 0.25], ["O", "4d", 0.4721, -0.0012, 0.25], ["O", "4d", 0.4672, 0.7795, 0.25], ["O", "8e", 0.1733, 0.5122, 0.0691], ["O", "8e", 0.3297, 0.1575, 0.0454]], "relaxed_in": "r²SCAN", "before_relaxation": {"source": "a measured one from the Crystallography Open Database", "space_group": "Pbcm", "cell": {"a": 6.928, "b": 14.262, "c": 7.172}, "sites": [["Eu", "4d", 0.1479, 0.0461, 0.25], ["V", "4c", 0.459, 0.25, 0], ["V", "4d", 0.1813, 0.7721, 0.25], ["I", "4d", 0.2984, 0.4462, 0.25], ["O", "4c", 0.738, 0.25, 0], ["O", "4d", 0.0107, 0.6926, 0.25], ["O", "4d", 0.0786, 0.8767, 0.25], ["O", "4d", 0.4715, 0.0021, 0.25], ["O", "4d", 0.4734, 0.7827, 0.25], ["O", "8e", 0.1732, 0.5127, 0.0687], ["O", "8e", 0.3225, 0.1577, 0.0487]]}}, "notes_on_the_results": {"notes": ["Through its 9 O, Eu shares edges with 2 Eu and 1 I, and corners with 4 V and 3 I. Through its 5 O, each V shares edges with 2 V, and corners with 2 Eu and 2 V (V–O–V 141 to 145°). Through its 3 O, I shares an edge with 1 Eu, and corners with 3 Eu.", "The formation energy is relative to distorted bcc Eu (antiferromagnetic in r²SCAN), bcc V, solid I₂ and O₂ molecules.", "The V₂O₅ in the mixture lies 12 meV per atom below a measured form, which is in space group Pmmn (COD 2020756).", "The relaxed crystal is itself among the listed phases, one from the Materials Project, and the Materials Project or the COD lists a sample in its space group.", "Its Eu has a moment of about 6 μB, which marks it as trivalent, or nearly so. The real trivalent ion has no moment in its ground state, since its orbital moment, which is left out here, cancels its spin. r²SCAN also puts its one empty majority-spin 4f level at or just above the Fermi level, which closes any real gap or makes it far too narrow.", "The magnetic order is undecided, since the lowest states are too close to rank with confidence.", "A distortion to a lower symmetry shifts atoms by up to 0.03 Å, which is averaged out in the structure that is given. Before that averaging, Eu has 9 O at 2.35 to 2.67 Å.", "The band gap is indirect, from Γ to a point near k = (0.22, 0, 0.47). Both edges of the gap belong to the majority spin. The least direct gap within one spin lies at Γ. Here k is in the reciprocal axes of the conventional cell.", "Spin–orbit coupling changes the gap by at most a third, and on average narrows the direct gaps by under a third of the least one, so the bands are taken not to be inverted by it. Its band edges weren't searched for again with spin–orbit coupling, so its gap with that may be too wide."]}, "run_times": {"relaxation_and_ground_state": ["The learned potential PET-OMat, first guess at the structure, which DFT may not use (52 atoms): 17 s on 4 vCPUs (Intel Xeon).", "r²SCAN single point, 25 runs (spin-polarised): from 18 s (52 atoms, 18 k-points, light settings) to 3.3 min (104 atoms, 32 k-points) on 16 vCPUs, summing to 22 min.", "r²SCAN relaxation, 5 runs (spin-polarised): from 92 s (52 atoms, 24 k-points, 8 steps) to 7.3 min (104 atoms, 32 k-points, 4 steps) on 16 vCPUs, summing to 24 min.", "r²SCAN single point with band energies, 3 runs (52 atoms, spin-polarised): from 36 s (16 k-points, bands at 17 k-points) to 3.1 min (64 k-points, bands at 100 k-points) on 16 vCPUs (AMD EPYC), summing to 5.4 min.", "r²SCAN+SOC single point with band energies (52 atoms, 16 k-points, bands at 17 k-points): 2.0 min on 16 vCPUs (AMD EPYC).", "Together these used 14 vCPU-hours."]}}